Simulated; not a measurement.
{"formula": "Mn(BH4)2", "space_group": "P-4n2", "property": "altermagnetism and spin splitting", "method": {"name": "r²SCAN", "program": "dft", "known_error": "Its classing of a given order agreed with a second analysis for all 137 antiferromagnets in our tests, and r²SCAN overstated the largest splitting by 40% in the one metal that we set against photoemission (Yang et al., arXiv:2405.12575)."}, "notes": ["In the calculated order, spins are opposed in all of the Mn–Mn pairs at 4.91 Å and in none at 5.55 Å. The real crystal's pattern can be another.", "A mean splitting is over a k-mesh with points where symmetry allows no splitting, which in our tests made it typically 5% too low, and can hide most of a small one.", "The remaining notes are on the crystal's structure and ground state.", "The measured crystal that matches it was made under high pressure, and may be only metastable at normal pressure.", "A real form can lie above another if it is made at high pressure or temperature. DFT can also misrank two forms, as r²SCAN puts rutile above anatase, and hcp Co above bcc.", "r²SCAN can choose the wrong magnetic order, or give one to a crystal that really has none."], "caution": "The crystal's structure or ground state is in some doubt; see the notes after the results.", "structure": {"cell": {"a": 5.552, "c": 5.908}, "sites": [["Mn", "2a", 0, 0, 0], ["B", "4f", 0.2503, 0.2497, 0.25], ["H", "8i", 0.0356, 0.2188, 0.2848], ["H", "8i", 0.1411, 0.6714, 0.9149]], "relaxed_in": "r²SCAN", "starting_structure": "a measured one from the Crystallography Open Database"}, "values": {"is_altermagnet": true, "largest_spin_moment_within_a_sphere_μB": 4.0, "wave_type": "g", "mean_splitting_in_the_top_1_eV_of_filled_states_eV": 0.007, "mean_splitting_in_the_bottom_1_eV_of_empty_states_eV": 0.006, "largest_splitting_in_those_filled_states_eV": 0.057, "is_clearly_below_other_sorts_of_order": true, "best_other_order_less_best_altermagnet_meV_per_magnetic_atom": 1.2}, "ground_state": {"method": "r²SCAN", "program": "dft", "energy_above_hull_meV_per_atom": 6, "magnetic_order": "antiferromagnetic"}, "notes_on_the_results": {"notes": ["It is an altermagnet, of g-wave type. No translation or inversion takes one spin's atoms to the other's, but a twofold rotation does. So the two spins' bands are split, with a sign that changes across four surfaces through Γ. Of the orders that were searched, the best that isn't an altermagnet lies 1.2 meV per Mn higher. That compares the best order of each sort on the structure and k-points of the search's rougher runs, and so leaves out what each gains by relaxing. An order that alternates from cell to cell is no altermagnet. For each of the 5 distinct ways to double the cell, the one that is most like this order was also run, with no atom moved from this order's own relaxed structure. The lowest of those, which alternates across the (111) planes, lies 1.3 meV per Mn higher. The energy that is given for the best other order counts the lowest of the doubled cells too.", "The splittings leave out spin–orbit coupling, and are between each band and the same band of the other spin at its k-point. The largest splitting found in the top 1 eV of the filled states is 0.057 eV, between −0.44 and −0.38 eV from the valence top, at a point near k = (0.42, 0.25, 0.38). Bands are paired in order of energy, which understates a splitting where they cross. Here k is in the reciprocal axes of the conventional cell.", "The remaining notes are on the crystal's structure and ground state.", "The crystal lies 6 meV per atom above another structure of this formula, one from the Materials Project in space group I4_1/acd.", "Without a U, the gap in r²SCAN of a compound with moments on an open d shell can be several times too narrow."]}, "run_times": {"this_property": ["r²SCAN single point, 6 runs (spin-polarised): from 8 s (44 atoms, 4×4×4 k-mesh) to 15 s (44 atoms, 64 k-points) on 16 vCPUs (AMD EPYC), summing to 71 s."]}}